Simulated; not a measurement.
{"formula": "BaTbAgTe3", "space_group": "Cmcm", "property": "barrier to an ion's migration", "of": {"ion": "Ag", "charge": 1, "mechanism": "vacancy", "path": "the easiest"}, "method": {"name": "HSE06 in a supercell, on paths from nudged elastic bands in the learned potential PET-OMat", "program": "Our DFT code, with UPET 0.3.1 and ASE 3.30 for the paths", "known_error": "In our tests on 21 barriers of charged defects in insulators, nearly all of them vacancies, HSE06 missed the measured one by 0.16 eV on average and was too low in 17, where r²SCAN missed by 0.13 eV."}, "notes": ["The barrier is the least energy, above the lowest form of one isolated vacancy, at which the hops that were found join into an endless path. The energy to make the vacancy, its binding to other defects, and zero-point motion are left out.", "The supercell has 60 atoms and repeats every 11.4 Å, with the crystal's lattice held. The vacancy is made by removing Ag⁺, against a uniform background charge, so no polaron goes with it. The lattice is r²SCAN+rVV10's, and HSE06's own could give another barrier. Nothing is added to HSE06 for the dispersion forces that the ground state's method has. The potential has no notion of charge, so its own energies may be those of another charge.", "The potential's own figures and the size corrections come from structures that the learned potential PET-OMat relaxed and DFT didn't. The potential was trained on PBE, and has no notion of charge.", "Each energy has its own size correction, for the strain between the defect and its periodic copies, which the potential finds in a cell of 240 atoms.", "HSE06 samples the supercell's whole zone with a mesh of 4 k-points.", "The search follows a limited number of forms and hops, and can miss a lower path.", "Fixed settings of the search for hops, unless a run says otherwise: BFGS relaxes the defect's forms to 0.015 eV/Å or for 150 steps, whichever comes first. Each hop is first relaxed halfway along, in up to 5 of the roomiest ways past the atoms in between. Only hops that may bear on a barrier, and a few more, get a band, by one of those ways. Another way gets one only if its middle lies below that band's top, so a lower way can be missed. A band starts with 5 to 9 images between its ends, and has springs of 1 eV/Å² and the improved tangent. FIRE moves it to 0.3 eV/Å or for 25 steps, and then, with its top image climbing and looser limits for the others, to 0.04 eV/Å or for 80 steps. A band that passes a resting place is split there. A top image that hasn't settled is then moved on its own, by BFGS. A hop is given up if its ends relax to other places, if over 0.12 eV/Å is left on its top image, or if an atom jumps over 2.2 Å between images. In a larger cell BFGS relaxes each form and saddle to 0.01 eV/Å or for 110 steps, with a saddle kept from moving along its unstable mode, or along its band if none is found. It counts as lost there if its fastest atom's distance to one of its 4 nearest neighbours changes by over 0.3 Å. Any band still running 120 minutes into the search is stopped, and so is any relaxation at 180 minutes.", "Fixed settings of the denser bands in PET-OMat: up to 12 hops that still have no saddle, and may decide the easiest path or the barrier that was asked for, get such bands from two starts, and keep the lower. Those have 7 to 35 images between their ends, whatever number the run has set, and springs of 5 eV/Å². FIRE moves them whole for up to 250 steps, and only then do their top images climb, by BFGS. They are given up 220 minutes into the search, and in this potential the search's other two limits on time are 180 minutes longer than usual.", "Fixed settings of DFT's correction of a hop: it takes up to 10 quasi-Newton steps, which start from the potential's force constants and move no atom over 0.2 Å. They end once the next is predicted to change the energy by under 0.02 eV, or 0.06 after the last that is allowed, and that change is added. A saddle whose first forces reach 0.15 eV/Å (rms) is also tested by a step off it, if any step is left. HSE06 takes its own such steps after the semilocal functional's, from that one's geometry and force constants wherever it has settled the cell.", "The values leave out spin–orbit coupling.", "The remaining notes are on the crystal's structure and ground state.", "Tb is calculated as trivalent, with its 4f electrons held in the core, so their moment and levels are left out. Its PAW file is pslibrary's, regenerated with an added f projector that was set by agreement with VASP.", "r²SCAN+rVV10 puts Cu's and Ag's filled d levels too high, so such a compound's gap is typically 0.6 to 1.1 eV too narrow, and can close.", "With spin–orbit coupling a gap in r²SCAN+rVV10 is usually too narrow, so it needn't be nearer the real one than the gap without.", "The ground state's values with spin–orbit coupling are our DFT code's without it, plus the changes that VASP finds in r²SCAN, since our DFT code can't add it with our PAW files that hold 4f electrons in the core."], "caution": "Some of these results are doubtful; see the notes after them.", "structure": {"cell": {"a": 4.503, "b": 14.973, "c": 11.418}, "sites": [["Ag", "4c", 0, 0.4686, 0.25], ["Ba", "4c", 0, 0.755, 0.25], ["Tb", "4a", 0, 0, 0], ["Te", "4c", 0, 0.0799, 0.25], ["Te", "8f", 0, 0.3606, 0.0515]], "relaxed_in": "r²SCAN+rVV10", "starting_structure": "a calculated one from the Open Quantum Materials Database"}, "values": {"barrier_eV": 1.4, "path_crosses_the_crystal": "along a", "hops_calculated_in_DFT": [{"between": "two Ag sites", "length_Å": 4.5, "direction": "along a", "saddle_above_the_lowest_form_eV": 1.4}], "neighbours_of_the_moving_ion": {"at_the_limiting_saddle": "1 Te at 2.67 Å and 1 Ba at 3.03 Å", "nearest_other_atom_there": "Tb at 3.12 Å", "nearest_Te_there_had_they_not_moved": "2.34 Å", "nearest_Te_when_it_is_on_its_lattice_site": "4 at 2.79 Å"}, "size_correction_in_the_barrier_eV": -0.03, "by_the_learned_potential_alone": {"barrier_eV": 1.32, "energies_along_the_limiting_hop_without_size_correction_eV": [0.0, 0.17, 0.49, 0.88, 1.21, 1.35, 1.19, 0.86, 0.48, 0.16, 0.0], "limiting_hop_bows_by_Å": 0.7}}, "ground_state": {"method": "r²SCAN+rVV10", "program": "our DFT code", "energy_above_hull_meV_per_atom": 0, "magnetic_order_without_4f_moments": "none"}, "notes_on_the_results": {"notes": ["For the vacancy, DFT's energy is that of a structure which the potential relaxed and DFT didn't, since DFT's forces on it were already small.", "For comparison, r²SCAN+rVV10 by our DFT code puts the limiting saddle 1.35 eV above the same form of the vacancy, with the same correction for the cell's size, where HSE06 has 1.40. r²SCAN+rVV10's forces were already small for the vacancy and the saddle, which it left as the potential had relaxed them.", "On the vacancy as the potential had relaxed it, HSE06 found forces of 0.04 eV/Å (rms), for which the change from relaxing, under 0.02 eV, was only estimated. On the saddle as the potential had relaxed it, HSE06 found forces of 0.06 eV/Å (rms), and took 1 step, which moved atoms by up to 0.05 Å.", "Of 4 candidate hops, the potential has a finished band for each. With no correction for the cell's size, it has the limiting hop's top at 1.35 eV. The lowest hops that this calculation left to the potential are one of 7.33 Å, with its top at 1.96 eV by a path that bows 2.9 Å; one of 7.82 Å along ⟨110⟩, at 1.97 eV by a path that bows 3.8 Å; one of 5.79 Å in the bc plane, at 1.99 eV.", "HSE06's barrier was sought only for the easiest path. In the semilocal functional, the easiest path takes 1.35 eV, and joining hops into one network in all three directions takes 2.02 eV, by a calculation that rests partly on structures which only the potential relaxed. As the potential relaxes it, the path of the 2.02 eV hop bows 2.9 Å, so there may be other ways between its ends, which weren't followed.", "To the potential this lattice is squeezed, with a mean pressure of 1.2 GPa, which can shift its own values.", "In the supercell the potential has 1.35 eV for the saddle that limits its own easiest path, and on the same structures, with no atom moved, a second potential, MACE-MPA-0, has 1.31 eV.", "The remaining notes are on the crystal's structure and ground state.", "The ground state's band edges weren't searched for again with spin–orbit coupling, so its gap with that may be too wide."]}, "run_times": {"this_property": ["Our DFT code, HSE06 single point (12 atoms, 24 k-points): 2.1 min on 16 vCPUs (AMD EPYC).", "Our DFT code, HSE06 single point, 3 runs (59 atoms, 4 k-points, charged cell): 26 to 39 min each on 32 vCPUs (AMD EPYC), summing to 94 min.", "Our DFT code, r²SCAN+rVV10 single point (12 atoms, 24 k-points): 16 s on 4 vCPUs (AMD EPYC).", "Our DFT code, r²SCAN+rVV10 single point, 2 runs (59 atoms, 4 k-points, charged cell): 27 to 28 s each on 16 vCPUs (AMD EPYC).", "The learned potential PET-OMat, relaxations and nudged elastic bands for a vacancy's hops, then single points of the smaller cell in MACE-MPA-0 (59 atoms, at least 4 paths, minima and saddles relaxed again with 239 atoms): 7.3 min on 16 vCPUs (AMD EPYC).", "The learned potential PET-OMat, finite-difference Hessian to precondition DFT's steps, 2 runs (59 atoms): 26 to 39 s each on 4 vCPUs.", "Together these used 53 vCPU-hours."]}}